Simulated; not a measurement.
{"formula": "AlNbO4", "space_group": "C2/m", "property": "point defect", "of": {"defect": "Si on Al's site"}, "method": {"name": "r²SCAN supercell at one k-point, searched from several starting structures in PBEsol, corrected for its size, and set against HSE06's band edges", "program": "VASP 6.6.1, with our DFT code for the band edges and the permittivity, and pydefect 0.10.1 for the correction"}, "notes": ["Charges from +1 to −1 were calculated, in a supercell of 96 atoms whose images lie 10.0 Å apart. There, at one mean-value k-point, away from Γ, VASP relaxed ten defect structures with PBEsol, and then, with r²SCAN, the best at each charge that the defect held. A relaxation stops, often at its first step in the second functional, once it is predicted to gain under 4 meV more in the first or 8 meV in the second, and that gain is counted. One that runs out of steps may have up to 50 meV left. The size correction (after Kumagai and Oba) uses a static permittivity of 8.0 to 14.4 by axis.", "Only the nearest neighbours are listed, so longer bonds may be left out. In such a compound of Nb, HSE06's gap may be too wide as well as too narrow, and the levels' depths err with it. The edges' error also passes into the formation energies of charged states, and of those with a shallow or localised carrier.", "The remaining notes are on the crystal's structure and ground state.", "A crystal with this formula and space group has been made, but this one began from another, predicted structure, and needn't have the same arrangement of atoms.", "In a wide-gap oxide of Ti, V, Nb, Ta, Mo or W, the gap in r²SCAN is typically 0 to 15% below the measured edge of absorption, by our tests."], "caution": "Some of these results are doubtful; see the notes after them.", "values": {"host_band_gap_eV": 4.67, "stable_charges": [1, 0], "further_charges_may_be_stable": true, "transition_levels": [{"charges": "+1/0", "above_valence_band_eV": 3.75, "below_conduction_band_eV": 0.92, "kind": "electron localised at the defect"}], "formation_energy_with_fermi_level_at_valence_band_top_eV": {"+1": -2.44, "0": 1.31}, "formation_energy_with_fermi_level_in_mid_gap_eV": -0.11, "growth_for_these_energies": {"favours_the_defect": "most", "chemical_potentials_from_elements_at_0_K_eV": {"Si": -2.72, "Al": -3.48}, "in_equilibrium_with": ["the phases into which the crystal would decompose, in its place", "solid Al₂O₃ from the Materials Project", "solid Nb₂O₅ from the Materials Project", "solid Nb₁₂O₂₉ from the Materials Project", "solid Al₂SiO₅ from the Materials Project"]}, "unpaired_electrons": {"+1": 0, "0": 1}, "capture_of_a_carrier": {"charge_before": 0, "captures": "hole", "zero_phonon_line_eV": 3.75, "relaxation_energy_eV": 0.87, "mean_phonon_energy_meV": 88, "huang_rhys_factor": 9.8, "classical_barrier_to_nonradiative_capture_eV": 2.4, "emission_peak_if_radiative_eV": 2.89, "emission_width_at_300_K_eV": 0.67}}, "structure": {"cell": {"a": 11.828, "b": 3.769, "c": 6.611, "beta": 105.91}, "sites": [["Al", "4i", 0.0994, 0, 0.1814], ["Nb", "4i", 0.1905, 0, 0.7521], ["O", "4i", 0.0624, 0, 0.8778], ["O", "4i", 0.1291, 0, 0.4748], ["O", "4i", 0.2659, 0, 0.1721], ["O", "4i", 0.3651, 0, 0.8056]], "relaxed_in": "r²SCAN", "starting_structure": "a calculated one from the Materials Project"}, "ground_state": {"method": "r²SCAN", "program": "our DFT code", "energy_above_hull_meV_per_atom": 51, "magnetic_order": "none"}, "notes_on_the_results": {"notes": ["Aligned by the mean electrostatic potential, HSE06's valence-band top lies 0.77 eV below r²SCAN's, and its conduction-band bottom 0.38 eV above r²SCAN's, whose gap is 3.52 eV with the supercell's settings. Unless it is said below, a deep level stays put while those edges move, so its depth changes by that edge's shift.", "At the level (+1/0) the electron is localised on a single Nb (one with 6 O neighbours). Its energy is taken from the orbital that it fills, in the distorted cell with that orbital empty, since r²SCAN would spread it out, and moves with the conduction-band bottom from r²SCAN to HSE06. It isn't known whether the defect can turn negative, since no starting structure put a second electron into the first one's distortion.", "At a charge of +1, it has 6 O at 1.74 to 1.86 Å, where Al had 6 O at 1.84 to 1.99 Å. At a charge of 0 the defect has the localised electron. 80% of its orbital is on one Nb. The Nb's 6 bonds to O, of 1.79 to 2.70 Å, lengthen by between 0.00 and 0.11 Å.", "These energies put the crystal 24 meV per atom above its competing phases of other formulas, which is within the functional's error, so it is taken as level with them, which narrows the chemical potentials' range or fixes them.", "At a charge of 0 the defect can capture a hole from the valence-band top, which frees 3.75 eV. The atoms then move, by 1.3 amu^½ Å in mass-weighted distance, and give 0.87 eV to phonons, so the emission peaks at 2.89 eV. Of that relaxation, 0.30 eV is the correction for the cell's size, mostly for the ions' polarisation beyond it. The motion and its forces are only those within the cell. By the forces that set off that motion, the phonons' mean energy is 88 meV, and so the Huang–Rhys factor is 9.8. That makes the band 0.65 eV wide at half its height in the cold, and 0.67 eV at 300 K. The two states' parabolas cross 2.4 eV up, which is the classical barrier to capture without light. Any error in HSE06's gap passes into these energies. Stiff modes rule the phonons' mean energy, so the Huang–Rhys factor is a lower bound. The hole is taken from its band's edge, though by this method it first traps itself in this crystal, by 0.95 eV, which would lower the zero-phonon line by as much. In our tests in GaN, this method's emission peaks were 0.15 to 0.9 eV too low.", "At a charge of −1 the extra electrons spread widely from each of the search's usual starting structures that settled in PBEsol, whose conduction band lies too low. So four distorted starting structures were relaxed again at a k-point where that band lies 0.21 eV higher. None gave a settled structure with those electrons localised in the gap. A DX centre isn't ruled out.", "By this method an electron also traps itself in the perfect crystal, by 0.42 eV, so no more than the rest of its depth binds it to the defect.", "O₂ is taken as no richer than at 1000 K and 1 bar, and all else is at 0 K. With the Fermi level less than 2.44 eV above the valence-band top its energy is below zero, so it would form until it had pushed the Fermi level back.", "The remaining notes are on the crystal's structure and ground state.", "The crystal lies 51 meV per atom above another structure of this formula, one from the Materials Project in space group C2/m too but with its atoms arranged differently."], "on_the_method": {"known_error": "Twenty donors' levels were 0.15 eV from measured ones on average, but the seven deeper than 0.1 eV were 0.4 off and the worst 1.4; formation energies were 0.5 eV off for Schottky and Frenkel pairs, nearly all in halides, and a like calculation of neutral oxygen vacancies was 0.8 eV off."}}, "run_times": {"this_property": ["Our DFT code, r²SCAN single point (12 atoms, 72 k-points): 9 s on 4 vCPUs (AMD EPYC).", "Our DFT code, HSE06 single point with band energies (12 atoms, 36 k-points, bands at 4 k-points): 29 s on 16 vCPUs (AMD EPYC).", "Our DFT code, r²SCAN single point with band energies (12 atoms, 128 k-points, bands at 4 k-points): 12 s on 4 vCPUs (AMD EPYC).", "Our DFT code, r²SCAN DFPT Γ-point phonons, permittivity and Born charges with their ground state (12 atoms, 72 k-points, further k-points of its own for the field's response): 18 s on 16 vCPUs (AMD EPYC).", "pydefect, finite-size charge corrections, 17 runs: 2 to 4 s each on 4 vCPUs (AMD EPYC), summing to 45 s.", "Its runs, timed or not, include those on the perfect crystal, and any on an element, but not those behind its hull of competing phases."]}}